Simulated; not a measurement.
{"formula": "Ba3CrO5", "space_group": "I4/mcm", "property": "phonon spectrum", "method": {"name": "harmonic phonons by finite displacements in r²SCAN+U", "program": "Our DFT code for the forces and phonopy 4.13 for the interpolation, with our own scripts for the force constants and sums", "known_error": "In our tests of r²SCAN, 11 of 136 crystals with a measured structure had an imaginary mode, and in 7 crystals whose lowest mode was at 20i to 73i cm⁻¹, VASP's lay within 9 cm⁻¹ of it."}, "notes": ["The force constants are from frozen waves at 4 distinct wavevectors, on a superlattice that is at least 14 Å across.", "The LO–TO splitting is from Born charges and ε∞ found by perturbation theory in our DFT code with PBEsol+U, on the crystal as relaxed in PBEsol+U, with a U of 2.8 eV on Cr, so the longitudinal modes and the highest frequency are less sure than the rest.", "The zone's boundary is listed only where a wave doubles the cell.", "The dispersion's lines are in the reciprocal axes of the conventional cell, and run from Γ up to the wave that doubles the primitive cell. A point with * is interpolated, which is least sure for the lowest branches, and can make a real mode imaginary. At ζ = 0 the longitudinal modes have their shift for that direction.", "A negative frequency is an imaginary one.", "Wavevectors q are in the reciprocal axes of the conventional cell.", "The remaining notes are on the crystal's structure and ground state.", "In our tests on oxides, the gap in r²SCAN with a U missed measured ones by 0.5 eV on average, and was about as often too wide as too narrow.", "r²SCAN+U can choose the wrong magnetic order, or give one to a crystal that really has none."], "caution": "Some of these results are doubtful; see the notes after them.", "structure": {"cell": {"a": 7.285, "c": 11.723}, "sites": [["Ba", "4a", 0, 0, 0.25], ["Ba", "8h", 0.18, 0.68, 0], ["Cr", "4b", 0, 0.5, 0.25], ["O", "4c", 0, 0, 0], ["O", "16l", 0.1357, 0.6357, 0.3424]], "relaxed_in": "r²SCAN+U (U = 1 eV on Cr)", "starting_structure": "a calculated one from the Materials Project"}, "values": {"has_imaginary_modes": true, "most_imaginary_frequency_cm-1": -76, "most_imaginary_at": "q = (0, 0, 1)", "highest_frequency_cm-1": 770, "optical_frequencies_at_gamma_cm-1": [-39, 45, 55, 55, 69, 72, 72, 84, 84, 98, 101, 107, 112, 112, 117, 119, 119, 122, 131, 131, 132, 132, 142, 155, 161, 178, 178, 182, 186, 240, 241, 241, 265, 276, 276, 297, 306, 306, 330, 336, 343, 362, 362, 668, 682, 684, 684, 692, 692, 762, 763], "frequencies_at_zone_boundary_cm-1": {"q = (0, 0, 1)": [-76, 60, 60, 60, 66, 66, 69, 70, 70, 76, 97, 100, 100, 106, 106, 109, 113, 116, 116, 125, 129, 129, 132, 132, 146, 157, 180, 180, 180, 206, 208, 235, 237, 238, 238, 282, 292, 292, 299, 300, 300, 302, 310, 347, 347, 359, 670, 670, 677, 708, 708, 762, 765, 770], "q = (1/2, 1/2, 0)": [-33, 36, 55, 56, 63, 70, 80, 80, 85, 86, 86, 86, 95, 101, 111, 113, 114, 118, 118, 120, 126, 130, 130, 133, 160, 164, 166, 171, 181, 183, 195, 207, 228, 242, 253, 270, 277, 279, 292, 294, 309, 312, 328, 334, 361, 393, 669, 673, 694, 694, 708, 730, 762, 770], "q = (1/2, 0, 1/2)": [45, 45, 54, 54, 59, 59, 74, 74, 77, 77, 95, 95, 98, 98, 103, 103, 121, 121, 125, 125, 132, 132, 134, 134, 153, 153, 157, 157, 183, 183, 193, 193, 259, 259, 281, 281, 283, 283, 288, 288, 313, 313, 343, 343, 350, 350, 677, 677, 689, 689, 725, 725, 765, 765]}, "dispersion_cm-1": {"(ζ, 0, 0)": {"ζ = 0": [-39, 0, 0, 0, 45, 55, 55, 69, 72, 78, 84, 84, 98, 101, 107, 112, 113, 117, 119, 122, 123, 131, 131, 132, 142, 155, 161, 178, 178, 182, 183, 186, 240, 241, 265, 270, 276, 297, 306, 306, 330, 332, 336, 343, 362, 372, 668, 682, 684, 684, 692, 749, 762, 763], "ζ = 1/2*": [-41, 48, 53, 59, 59, 65, 72, 78, 79, 86, 90, 92, 98, 99, 103, 104, 107, 119, 121, 124, 130, 136, 138, 139, 143, 147, 161, 168, 177, 186, 194, 199, 251, 268, 278, 280, 282, 284, 285, 290, 308, 325, 338, 343, 347, 356, 668, 680, 685, 696, 721, 729, 762, 767], "ζ = 1": [-76, 60, 60, 60, 66, 66, 69, 70, 70, 76, 97, 100, 100, 106, 106, 109, 113, 116, 116, 125, 129, 129, 132, 132, 146, 157, 180, 180, 180, 206, 208, 235, 237, 238, 238, 282, 292, 292, 299, 300, 300, 302, 310, 347, 347, 359, 670, 670, 677, 708, 708, 762, 765, 770]}, "(ζ, ζ, 0)": {"ζ = 0": [-39, 0, 0, 0, 45, 55, 55, 69, 72, 78, 84, 84, 98, 101, 107, 112, 113, 117, 119, 122, 123, 131, 131, 132, 142, 155, 161, 178, 178, 182, 183, 186, 240, 241, 265, 270, 276, 297, 306, 306, 330, 332, 336, 343, 362, 372, 668, 682, 684, 684, 692, 749, 762, 763], "ζ = 1/4*": [-32, 38, 47, 52, 56, 61, 64, 70, 73, 81, 86, 98, 99, 101, 104, 110, 114, 118, 121, 122, 125, 129, 131, 132, 149, 156, 173, 174, 177, 182, 187, 192, 218, 263, 267, 275, 279, 284, 291, 309, 314, 320, 333, 336, 364, 382, 668, 679, 689, 693, 693, 742, 762, 766], "ζ = 1/2": [-33, 36, 55, 56, 63, 70, 80, 80, 85, 86, 86, 86, 95, 101, 111, 113, 114, 118, 118, 120, 126, 130, 130, 133, 160, 164, 166, 171, 181, 183, 195, 207, 228, 242, 253, 270, 277, 279, 292, 294, 309, 312, 328, 334, 361, 393, 669, 673, 694, 694, 708, 730, 762, 770]}, "(0, 0, ζ)": {"ζ = 0": [0, 0, 0, 45, 55, 55, 61, 69, 72, 72, 84, 84, 98, 101, 107, 112, 112, 117, 119, 119, 122, 131, 131, 132, 132, 155, 160, 178, 178, 182, 186, 240, 241, 241, 260, 265, 276, 276, 306, 306, 323, 330, 336, 343, 362, 362, 682, 684, 684, 692, 692, 760, 762, 763], "ζ = 1/2*": [39, 39, 46, 60, 62, 63, 63, 69, 73, 73, 86, 90, 90, 97, 109, 109, 110, 121, 121, 121, 127, 127, 133, 133, 139, 147, 179, 179, 184, 184, 194, 239, 239, 239, 247, 271, 281, 281, 305, 305, 316, 317, 322, 352, 355, 355, 674, 674, 679, 702, 702, 761, 764, 766], "ζ = 1": [-76, 60, 60, 60, 66, 66, 69, 70, 70, 76, 97, 100, 100, 106, 106, 109, 113, 116, 116, 125, 129, 129, 132, 132, 146, 157, 180, 180, 180, 206, 208, 235, 237, 238, 238, 282, 292, 292, 299, 300, 300, 302, 310, 347, 347, 359, 670, 670, 677, 708, 708, 762, 765, 770]}}, "density_of_states": {"bin_width_cm-1": 40, "percent_of_modes": [1, 15, 17, 15, 9, 3, 7, 9, 6, 2, 0, 0, 0, 0, 0, 0, 4, 5, 2, 4], "percent_imaginary": 1.0}, "mean_frequency_cm-1": null, "zero_point_energy_meV_per_atom": null, "vibrational_entropy_J_per_K_mol_atoms": null, "isochoric_heat_capacity_J_per_K_mol_atoms": null}, "ground_state": {"method": "r²SCAN+U", "program": "our DFT code", "energy_above_hull_meV_per_atom": 0, "magnetic_order": "antiferromagnetic"}, "notes_on_the_results": {"notes": ["There are imaginary modes at 3 of the 4 wavevectors that were calculated. The lowest calculated mode is 76i cm⁻¹ at the zone-boundary point q = (0, 0, 1). It has 88% of its kinetic energy on O and 12% on Ba. O moves furthest. So the crystal would distort at 0 K, unless zero-point motion prevents it. Heat can make such a structure stable, which harmonic phonons can't show.", "The optical frequencies at Γ are without the shift of the longitudinal modes, which takes none above the highest.", "The sums over the modes don't count as values, since they need every mode to be real. With every imaginary mode, which is 1.0% of all, taken as a real one of the same size, the sums over the zone give a mean frequency of 251 cm⁻¹, a zero-point energy of 46.6 meV per atom, and at 298 K an entropy of 30.6 and a heat capacity of 21.3 J/(K·mol of atoms). The lowest gap in the spectrum runs from 393 to 668 cm⁻¹.", "The forces are those of its calculated antiferromagnetic order at 0 K."]}, "run_times": {"this_property": ["Our DFT code, r²SCAN+U single point (18 atoms, 128 k-points, spin-polarised): 1.8 min on 4 vCPUs (AMD EPYC).", "Our DFT code, r²SCAN+U single point, 41 runs (spin-polarised): from 48 s (18 atoms, 128 k-points) to 2.8 min (36 atoms, 64 k-points) on 16 vCPUs (AMD EPYC), summing to 66 min.", "Our DFT code, PBEsol+U single point, 5 runs (18 atoms, spin-polarised): from 10 s (16 k-points, light settings) to 47 s (128 k-points) on 4 vCPUs (AMD EPYC), summing to 1.9 min.", "Our DFT code, PBEsol+U search for the lowest filling of the orbitals, 2 runs (18 atoms, 2×2×2 k-mesh, spin-polarised, light settings): 8 to 9 s each on 4 vCPUs (AMD EPYC).", "Our DFT code, PBEsol+U relaxation (18 atoms, 32 k-points, spin-polarised, 5 steps): 41 s on 4 vCPUs (AMD EPYC).", "Our DFT code, PBEsol+U single point with band energies (18 atoms, 128 k-points, bands at 43 k-points, spin-polarised): 22 s on 16 vCPUs (AMD EPYC).", "Our DFT code, PBEsol+U single point with band energies (18 atoms, 128 k-points, bands at 12 k-points, spin-polarised): 62 s on 4 vCPUs (AMD EPYC).", "Our DFT code, PBEsol+U DFPT permittivity and Born charges with their ground state (18 atoms, 75 k-points, 144-point k-mesh for the field's response in a reduced basis, spin-polarised): 4.3 min on 16 vCPUs (AMD EPYC).", "phonopy, phonon spectrum and thermal properties from given force constants (18 atoms): 4 s on 4 vCPUs (AMD EPYC).", "phonopy, phonon density of states from given force constants (18 atoms): 3 s on 4 vCPUs (AMD EPYC).", "phonopy, phonon dispersion from given force constants (18 atoms): 2 s on 4 vCPUs (AMD EPYC).", "Together these used 19 vCPU-hours."]}}